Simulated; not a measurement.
{"formula": "Cs2LiY(BH4)6", "space_group": "Fm-3", "property": "lattice thermal conductivity", "of": {"temperature_K": 600}, "method": {"name": "the phonons' Boltzmann equation with three-phonon, four-phonon and isotope scattering, and wave-like tunnelling between branches, on forces from r²SCAN", "program": "The DFT code, phono3py 4.13 and FourPhonon 1.3, with our own scripts for the force constants", "known_error": "In our tests near 300 K, some in PBEsol, crystals that were too anharmonic for this method or had imaginary modes came out at 0.3 to 4 times the measured value."}, "notes": ["The crystal is taken as perfectly ordered, and any mixing of its elements on one kind of site, as in a solid solution, would usually lower the conductivity, and greatly if their masses differ widely.", "Wavevectors q are in the reciprocal axes of the conventional cell.", "The remaining notes are on the crystal's structure and ground state.", "The gap in r²SCAN is typically 20 to 30% too narrow, by our tests."], "caution": "Some of these results are doubtful; see the notes after them.", "structure": {"cell": {"a": 11.099}, "sites": [["Cs", "8c", 0.25, 0.25, 0.25], ["Li", "4a", 0, 0, 0], ["Y", "4b", 0.5, 0.5, 0.5], ["B", "24e", 0.2507, 0, 0], ["H", "48h", 0, 0.0911, 0.1909], ["H", "48h", 0, 0.1851, 0.4092]], "relaxed_in": "r²SCAN", "starting_structure": "a calculated one from the Materials Cloud three-dimensional crystals database, as copied in the data set Massive Atomic Diversity"}, "values": {"conductivity_W_per_m_K": null}, "ground_state": {"method": "r²SCAN", "program": "dft", "energy_above_hull_meV_per_atom": 0, "magnetic_order": "none"}, "notes_on_the_results": {"notes": ["The conductivity isn't settled, since at 600 K the calculated widths of its phonons are on average 59.8% of their frequencies, counting none as over 100%, and we trust this perturbation theory only up to 8%. Without four-phonon scattering, whose calculated rates are unsure once they are so high, the mean width would be 16.2%. The fitted force constants give no imaginary phonon.", "The solution itself came to 1.81 W/(m K), as a mean over directions. That and the figures below may be far off, and count as no values. In our tests, crystals that were too anharmonic mostly came out at 0.4 to 0.9 times their measured conductivities, but CuI at 4 times. The force constants were fitted to the forces in 44 randomly displaced supercells, with Born charges found by perturbation theory with r²SCAN.", "The heat capacity is 2.59 MJ/(m³ K). In displacements as large as classical thermal motion's, the cubic forces are 27% of the harmonic ones. The strongest bonds set that figure, which says little of a loosely held atom. Over all the modes, most of which carry little heat, the phonons' widths are on average 59.8% of their frequencies, and would be 16.2% without four-phonon scattering. Four-phonon collisions make 43% of the scattering of those that carry the heat.", "Half of the heat is carried by phonons below 34 cm⁻¹, and nine tenths below 185, in a spectrum that reaches 2509 and whose widest gap runs from 1347 to 2303. Half is carried by free paths of over 0.75 nm, in modes that hold 0.80% of the heat capacity. Half is carried by phonons that are faster than 1.6 km/s, and half by those that live longer than 0.83 ps. These medians follow whichever modes still carry the heat, so more scattering can raise them.", "By frequency, in steps of 25 cm⁻¹ from zero, the shares of the heat are 7, 61, 3, 10, 2, 5, 1, 2, 3 and 1%, with 5% above 250. By branch, counted from the lowest at each wavevector, the first 6 carry 24, 28, 11, 1, 0 and 4%, and the other 96 together 32%.", "These are the 8 modes with the largest shares of the heat on this mesh of 125 wavevectors, each with its number of equivalent wavevectors, its frequency, speed and lifetime, and their joint share: branch 2 at q = (2/5, 0, 0), ×6, 27 cm⁻¹, 1.6 km/s, 3.6 ps, 17.6%; branch 1 at q = (2/5, 0, 0), ×6, 27 cm⁻¹, 1.6 km/s, 3.0 ps, 14.5%; branch 3 at q = (1/5, 1/5, 1/5), ×8, 36 cm⁻¹, 1.9 km/s, 0.95 ps, 9.6%; branch 1 at q = (3/5, 1/5, 1/5), ×24, 32 cm⁻¹, 0.93 km/s, 0.84 ps, 4.3%; branch 2 at q = (2/5, 2/5, 0), ×12, 33 cm⁻¹, 0.92 km/s, 1.4 ps, 3.8%; branch 1 at q = (1/5, 1/5, 1/5), ×8, 19 cm⁻¹, 1.5 km/s, 0.51 ps, 3.2%; branch 2 at q = (1/5, 1/5, 1/5), ×8, 19 cm⁻¹, 1.5 km/s, 0.51 ps, 3.2%; branch 2 at q = (3/5, 1/5, 1/5), ×24, 34 cm⁻¹, 0.79 km/s, 0.73 ps, 2.7%. The modes nearest Γ also stand for the longer waves that the mesh misses, so their shares, and those of the lowest frequencies, depend on the mesh. The four-phonon rates are sampled at random, so the lifetime and share of a mode that is scattered mostly that way can be far off.", "It would be 4% higher without four-phonon scattering, the same with one isotope of each element, and the same by relaxation times. Tunnelling between modes gives 97% of it, or 1.8 W/(m K), which is left out of the shares of the heat above. In grains of 100 nm, whose walls scatter every phonon, it is 1.81 W/(m K), or 100% as much. That includes 1.8 W/(m K) of tunnelling, which was calculated again with the walls' scattering added to the modes' widths. Of the heat in those grains, tunnelling aside, half is carried below 34 cm⁻¹ and nine tenths below 188, and the lowest three branches carry 63%. Tunnelling isn't calculated again for the mean values without four-phonon scattering and with one isotope of each element, but is held at 1.8 W/(m K).", "By the fitted force constants, the lowest optical mode at Γ is 44 cm⁻¹, with 100% of its kinetic energy on Cs; and the lowest mode of the waves that double the cell, at L, is 35 cm⁻¹, moving the atoms mostly across the wavevector, with 84% of its kinetic energy on Cs. Under 40 cm⁻¹ the fit can be off by tens of cm⁻¹, and can hide a weak instability. A mode can be low because its atoms are heavy, so these shares needn't show which atom is held most loosely.", "At 600 K its phonons are strongly damped. Heat then also shifts their frequencies, which is left out, and can change the value by a third or more. The widths and the four-phonon share may be too high, and the conductivity too low, since the crystal has stiff bonds, with phonons up to 2509 cm⁻¹, and where such bonds swing, as in a molecular ion, this method can overstate four-phonon scattering. Hydrogen's zero-point motion is large, and its effect on the force constants is left out. In our test, r²SCAN gave LiH 1.5 times its measured conductivity, and NaH 3 times a pressed pellet's.", "A separate calculation of its harmonic spectrum, by frozen waves, found no imaginary mode at its own wavevectors."]}, "run_times": {"this_property": ["Drawing of randomly displaced supercells: 3 s on 4 vCPUs (AMD EPYC).", "r²SCAN single point, 48 runs: from 5 s (102 atoms, 9 k-points) to 20 s (170 atoms, 2×2×2 k-mesh) on 16 vCPUs (AMD EPYC), summing to 10 min.", "r²SCAN DFPT permittivity and Born charges with their ground state (34 atoms, 3×3×3 k-mesh, further k-points of its own for the field's response): 8 s on 16 vCPUs (AMD EPYC).", "phono3py and FourPhonon, phonon Boltzmann transport with three-phonon scattering and randomly sampled four-phonon processes, after a fit of force constants to given forces (34 atoms, 125 three-phonon q-points): 2.6 min on 16 vCPUs (AMD EPYC).", "Together these used 3.5 vCPU-hours."]}}